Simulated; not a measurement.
{"formula": "PbCdSn2Br8", "space_group": "P2/m", "property": "Mössbauer parameters", "of": {"nucleus": "119Sn"}, "method": {"name": "r²SCAN+rVV10", "program": "dft", "known_error": "In our tests its isomer shifts missed 27 measured ones by 0.12 mm/s on average, and its splittings were typically a quarter off, and too large for tin(II)."}, "notes": ["The parameters are for atoms at rest. Velocities are for the γ ray of 23.87 keV. The splitting has the sign of eQVzz, for the excited level's tabulated quadrupole moment Q of −132 mb (Stone, IAEA, INDC(NDS)-0833, 2021).", "The isomer shift is against CaSnO₃ or SnO₂, from the density at the nucleus by a straight line that is fitted to the measured shifts of 27 sites. How well it ranks similar crystals hasn't been tested.", "Spin–orbit coupling is left out, which can move the gradients at and beside Pb and Sn. In our tests it moved some heavy elements' by next to nothing, and Bi's in Bi₂Se₃ by over half.", "The remaining notes are on the crystal's structure and ground state.", "Without spin–orbit coupling, the gap in r²SCAN+rVV10 of a halide of Tl or Pb is typically about 10% too narrow."], "values": {"sites": {"Sn": {"isomer_shift_mm_per_s": 4.23, "quadrupole_splitting_mm_per_s": 0.15, "Vzz_1e21_V_per_m2": -1.7, "asymmetry": 0.71, "Vzz_axis": "along b"}}}, "structure": {"cell": {"a": 6.628, "b": 8.64, "c": 6.985, "beta": 90.32}, "sites": [["Pb", "1a", 0, 0, 0], ["Cd", "1b", 0, 0.5, 0], ["Sn", "2l", 0.5, 0.2596, 0.5], ["Br", "2m", 0.2511, 0, 0.6435], ["Br", "2n", 0.232, 0.5, 0.6637], ["Br", "4o", 0.247, 0.2693, 0.1465]], "relaxed_in": "r²SCAN+rVV10", "starting_structure": "a calculated one from the Alexandria database"}, "ground_state": {"method": "r²SCAN+rVV10", "program": "dft", "energy_above_hull_meV_per_atom": 57, "magnetic_order": "none"}, "notes_on_the_results": {"notes": ["By Löwdin's projections, Sn's valence shell holds 1.96 s and 1.42 p electrons, of which the p orbital along the axis of Vzz holds 0.48 electrons, and the two across it 0.47 each on average. These counts move charge from anions to cations, so they compare only between sites with like neighbours, and to about 0.03 electron. In our tests an imbalance of under 0.2 electron followed the gradient poorly. In a few test crystals an s electron was worth about +3.6 mm/s of shift, and a p electron −0.4."]}, "run_times": {"this_property": ["r²SCAN+rVV10 single point with electric field gradients (12 atoms, 96 k-points): 12 s on 16 vCPUs (Intel Xeon).", "r²SCAN+rVV10 single point (12 atoms, 96 k-points): 18 s on 16 vCPUs (Intel Xeon).", "Together these used 8.0 vCPU-minutes."]}}